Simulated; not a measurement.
{"material": "amorphous Si₃₀Ge₂₈Se₃₇Te₅", "family": "infrared chalcogenide glasses", "design": {"base": "Se", "second": "Te", "second_percent": 5, "third": "Si", "third_percent": 30, "fourth": "Ge", "fourth_percent": 28}, "nominal_atomic_percent": {"Ge": 28.0, "Se": 37.0, "Si": 30.0, "Te": 5.0}, "method": "A learned potential (a NEP) cooled 6 melts of about 100 atoms (starting temperature 1200 K) at 0.7 K/ps, under 0.3 GPa, and another, PET-MAD, annealed them. r²SCAN+rVV10 then relaxed each glass's atoms and volume at 0 K. The melts were cooled under a load, which was chosen to bring six trial glasses near their measured densities. So fast a quench leaves more disorder than a real glass has, and the composition may really crystallise or unmix. VASP then calculated the cells in r²SCAN+rVV10 at one k-point, without spin. A cell counts as relaxed if no force is over 0.15 eV/Å. A learned potential proposes how the ions follow a strain or a field, and directions in which it slides are pinned. That can leave one cell's modulus a fifth too high. The moduli are Voigt's averages, an upper bound. Neighbours are counted within 0.4 Å of the sum of their covalent radii but not across four-membered rings, and their means are over the atoms. The mean bond length averages each kind of bond's median. The formation energy is from the elements' crystals and molecules, whose runs had their own cutoff and k-meshes, with no correction. The electrons' responses are plain r²SCAN's. The spectrum is of independent electrons on a finer mesh, with the empty bands raised by HSE06's shift. Tauc's line is fitted where α is 100,000 to 400,000 per cm. The index is at 1550 nm, from that spectrum alone. The index leaves out the defects' absorption, below the Tauc gap or under 0.25 eV in r²SCAN. A nearly gapless cell's index can be a fifth from the others'.", "check_against_measurements": {"summary": "Against measurements on chalcogenide films and glasses, this method's mean error, and its root-mean-square error in a change, were: density 3% low and 4% (32 cases, and 1 with no value); Young's modulus 14% low and 20% (32 cases); index 7% high and 11% (18 cases); dielectric constant κ 4% high and 24% (8 cases, and 2 with no value); Tauc gap 22% low and 29% (27 cases). Over amorphous materials of all sorts, they were 1% high and 2% for 50 bond lengths, and 1% high and 13% for 53 coordination numbers. Between like materials the Tauc gap did no better than predicting no change. There were too few cases to judge dielectric constant κ. No formation energy or thermal conductivity was compared.", "properties": {"density": {"bar": "met", "least_change_taken_as_resolved": "10%"}, "Young's modulus": {"bar": "missed, with an error in a change of 20%, against a bar of 13% and 44% for predicting no change", "least_change_taken_as_resolved": "22%"}, "refractive index": {"bar": "missed, with an error in a change of 11%, against a bar of 3.5% and 22% for predicting no change", "least_change_taken_as_resolved": "13%"}, "mean bond length": {"bar": "missed, with an error in a change of 2.7% among films, against a bar of 2% and 22% for predicting no change", "least_change_taken_as_resolved": "4%"}, "mean coordination number": {"bar": "missed, with an error in a change of 13% (15% among films), against a bar of 10% and 69% for predicting no change", "least_change_taken_as_resolved": "17%"}}, "failed": {"Tauc gap, between like materials": "an error in a change of 29%, against a bar of 9% and 24% for predicting no change"}}, "remarks": ["Tauc's line is fitted to the cells' mean r²SCAN spectrum of independent electrons, raised by that much, where α is 100,000 to 400,000 cm⁻¹."], "density_g_per_cm3": {"mean": 4.079, "standard_error": 0.04, "cells": 6}, "youngs_modulus_gpa": {"mean": 41.051, "standard_error": 1.894, "cells": 6}, "refractive_index": {"mean": 3.202, "standard_error": 0.06, "cells": 4}, "static_dielectric_constant": {"mean": 13.299, "standard_error": 0.87, "cells": 3}, "tauc_gap_ev": {"mean": 1.167, "standard_error": 0.07, "cells": 4}, "mean_coordination": {"mean": 3.14, "standard_error": 0.007, "cells": 6}, "mean_bond_length_angstrom": {"mean": 2.408, "standard_error": 0.005, "cells": 6}, "formation_energy_ev_per_atom": {"mean": -0.101, "standard_error": 0.004, "cells": 6}, "reuss_lower_bound_on_youngs_modulus_gpa": 39.107, "neighbours": {"Ge": {"Ge": {"number": 1.381, "median_distance_angstrom": 2.494}, "Se": {"number": 1.119, "median_distance_angstrom": 2.459}, "Si": {"number": 0.976, "median_distance_angstrom": 2.425}, "Te": {"number": 0.232, "median_distance_angstrom": 2.697}}, "Se": {"Ge": {"number": 0.847, "median_distance_angstrom": 2.459}, "Si": {"number": 1.288, "median_distance_angstrom": 2.299}}, "Si": {"Ge": {"number": 0.911, "median_distance_angstrom": 2.425}, "Se": {"number": 1.589, "median_distance_angstrom": 2.299}, "Si": {"number": 1.322, "median_distance_angstrom": 2.358}, "Te": {"number": 0.167, "median_distance_angstrom": 2.531}}, "Te": {"Ge": {"number": 1.3, "median_distance_angstrom": 2.697}, "Si": {"number": 1.0, "median_distance_angstrom": 2.531}}}, "spectrum": {"note": "Near and below the gap it includes the defect states that so fast a quench leaves.", "photon_energy_ev": [0.2, 0.7, 1.2, 1.7, 2.2, 2.7, 3.2, 3.7, 4.2], "epsilon_2": [0.0, 0.927, 1.7, 2.813, 4.699, 6.612, 8.789, 10.777, 11.985]}, "notes_on_the_results": {"remarks": ["Cell 4 gave no response to a field. Its ε∞ was very uneven or far too large, as a level in the gap can make it, and is left out.", "HSE06's highest filled and lowest empty levels at Γ, which may be a defect's, lie 1.35, 1.22, 1.20, 0.60 eV apart in the cells. It puts the six levels on each side of the gap 0.39 eV further apart, on average, than r²SCAN does.", "The cells' own indices are 3.039, 3.182, 3.325, 3.252, and those cells' mean density is 4.108 g/cm³."]}, "run_times": ["melt and quench on a learned NEP in LAMMPS, and an anneal on PET-MAD-S 1.6, 6 runs (100 atoms): 1,369 to 1,398 s each on 4 vCPUs (AMD EPYC).", "r²SCAN+rVV10 relaxation in VASP, 6 runs (100 atoms): 238 to 586 s each on 16 vCPUs (AMD EPYC, Intel Xeon).", "r²SCAN response to a field in VASP, 4 runs (100 atoms): 908 to 4,188 s each on 16 vCPUs (AMD EPYC, Intel Xeon).", "r²SCAN+rVV10 force constants in VASP, 4 runs (100 atoms): 359 to 455 s each on 16 vCPUs (AMD EPYC, Intel Xeon).", "r²SCAN+rVV10 elastic constants in VASP, 6 runs (100 atoms): 606 to 1,511 s each on 16 vCPUs (AMD EPYC, Intel Xeon).", "HSE06 levels in VASP, 4 runs (100 atoms): 94 to 314 s each on 16 vCPUs (AMD EPYC, Intel Xeon).", "r²SCAN optical spectrum in VASP, 4 runs (100 atoms): 485 to 701 s each on 16 vCPUs (AMD EPYC)."]}